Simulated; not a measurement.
{"formula": "CuInTe2", "space_group": "I-42d", "property": "thermal expansion", "method": {"name": "the quasi-harmonic approximation to first order (Grüneisen's relation), by finite displacements in r²SCAN+rVV10", "program": "The DFT code for the forces and stresses, with our own scripts for the phonons and their sums", "known_error": "In our test of r²SCAN on 31 insulators without moments, mostly simple and all bonded in three dimensions, the mean coefficient near 300 K was typically 9% from the measured one, and nine in ten were within 20%, while the seven whose axes were compared, all uniaxial, were typically 1 × 10⁻⁶/K off along an axis and 4 at worst, which a crystal that expands more may exceed."}, "notes": ["The phonons are frozen waves at 3 special wavevectors, in supercells of up to 32 atoms, with the crystal pulled and pushed by up to 0.8%.", "The modes and the stiffness are kept as at 0 K, so above 300 K a real crystal's coefficient usually rises further than these do.", "The full quasi-harmonic approximation, which lets the crystal soften as it swells, tends to overshoot in insulators. Here the full approximation takes each frequency as a straight line in the strain. In our test on seven cubic crystals, a fifth to a third of its rise over the first-order value came from that simplification.", "The listed modes are at the volume of 0 K, and their Grüneisen parameters are for pressure from all sides. A single mode's is less sure than a group's, above all at a low frequency.", "Left out are defects, melting and other changes of phase, and any anharmonicity beyond the modes' shift with strain.", "A mean coefficient is over the directions, and at one temperature unless a range is named. The bulk moduli are Reuss's bound. Those at 0 and 300 K are the static lattice's at those temperatures' volumes, so they have only the softening that comes from swelling. The modes are grouped by frequency, and their Grüneisen parameters are weighted by heat capacity. Those, the thermal pressures and any compliances are at the volume of 0 K with zero-point motion, and the mean coefficient is the thermal pressure over three times the modulus there.", "Wavevectors q are in the reciprocal axes of the conventional cell.", "The values leave out spin–orbit coupling.", "The remaining notes are on the crystal's structure and ground state.", "The ground state's two gaps alone don't show whether spin–orbit coupling has inverted the bands.", "r²SCAN+rVV10 puts Cu's and Ag's filled d levels too high, so such a compound's gap is typically 0.6 to 1.1 eV too narrow, and can close.", "With spin–orbit coupling a gap in r²SCAN+rVV10 is usually too narrow, unless the bands are inverted, so it needn't be nearer the real one than the gap without."], "values": {"mean_linear_expansion_at_300_K_1e-6_per_K": 8.8, "expansion_by_axis_at_300_K_1e-6_per_K": {"a": 8.8, "b": 8.8, "c": 8.7}, "thermal_pressure_by_axis_at_300_K_MPa_per_K": {"a": 1.4, "b": 1.4, "c": 1.3}, "compliances_at_0_K_per_TPa": {"S11 + S12": 16.6, "S13": -10.2, "S33": 27.2}, "mean_linear_expansion_by_temperature_1e-6_per_K": {"100 K": 5.7, "200 K": 8.2, "300 K": 8.8, "400 K": 9.0, "500 K": 9.1, "700 K": 9.2, "1000 K": 9.2, "1300 K": 9.2}, "mean_linear_expansion_from_300_to_1000_K_1e-6_per_K": 9.1, "fully_quasi_harmonic_expansion_at_300_K_1e-6_per_K": 9.3, "mean_gruneisen_parameter_at_300_K": 1.01, "mean_frequency_by_third_of_the_modes_cm-1": {"lowest": 50, "middle": 131, "highest": 171}, "gruneisen_parameter_by_third_of_the_modes": {"lowest": -0.6, "middle": 1.7, "highest": 2.0}, "part_of_mean_expansion_by_third_of_the_modes_1e-6_per_K": {"lowest": -1.8, "middle": 4.9, "highest": 5.6}, "thermal_pressure_at_300_K_MPa_per_K": 1.4, "zero_point_swelling_percent_of_volume": 0.35, "volume_at_300_K_Å3_per_atom": 30.06, "density_at_300_K_g_per_cm3": 5.99, "static_bulk_modulus_GPa": 52, "bulk_modulus_at_0_K_GPa": 51, "bulk_modulus_at_300_K_GPa": 50, "heat_capacity_at_constant_pressure_at_300_K_J_per_K_mol_atoms": 24.4, "specific_heat_at_300_K_J_per_g_K": 0.225, "calculated_wavevectors": [{"at": "q = (1/4, 0, 1/4)", "percent_of_zone": 25.0, "modes_as_cm-1_and_gruneisen_parameter": [[25, -0.3], [31, -0.1], [49, -0.5], [53, 0.7], [56, -0.8], [56, -0.6], [58, -0.9], [63, -0.3], [70, -0.2], [117, 1.6], [126, 1.6], [128, 1.5], [141, 2.2], [145, 2.0], [151, 2.1], [161, 1.6], [164, 2.4], [165, 2.2], [167, 2.2], [168, 2.1], [172, 2.12], [175, 1.83], [177, 1.91], [180, 1.37]]}, {"at": "q = (1/4, 0, 3/4)", "percent_of_zone": 25.0, "modes_as_cm-1_and_gruneisen_parameter": [[34, -0.5], [45, -0.5], [47, -1.3], [50, -1.0], [52, -0.9], [53, -0.9], [56, -0.6], [64, -0.5], [78, 1.4], [104, 1.5], [119, 1.6], [133, 1.6], [140, 2.1], [151, 2.2], [161, 2.3], [162, 1.6], [165, 2.5], [166, 1.9], [167, 2.4], [169, 2.0], [170, 2.33], [174, 1.55], [176, 1.61], [179, 1.39]]}, {"at": "q = (1/2, 1/4, 1/4)", "percent_of_zone": 50.0, "modes_as_cm-1_and_gruneisen_parameter": [[39, -1.3], [42, -0.9], [44, -1.1], [46, -0.5], [51, -0.2], [54, -0.7], [57, -0.2], [66, -0.2], [93, 1.4], [110, 1.3], [118, 1.3], [122, 1.2], [145, 2.2], [149, 2.4], [156, 2.4], [161, 1.9], [163, 2.2], [165, 1.9], [167, 2.4], [168, 2.0], [171, 2.16], [174, 1.66], [176, 1.85], [178, 1.5]]}]}, "measured": ["The measured bulk modulus is 45 GPa, at room temperature (quoted by Elalfy et al., Materials, 2019).", "Measured: bulk modulus 45.4 GPa (chalcopyrite).", "Measured: bulk modulus 36 GPa.", "Measured: density 6.02 g/cm³ (298 K).", "Measured: density 6.1 g/cm³ (chalcopyrite).", "Measured: linear thermal expansion coefficient 7.1 10⁻⁶/K.", "Measured: linear thermal expansion coefficient 7.1 10⁻⁶/K (chalcopyrite, 300 K).", "Measured: linear thermal expansion coefficient 8.6 10⁻⁶/K (300 K, quoted from Petrov and Shtrum).", "Measured: volume 29.33 Å³/atom (diffraction)."], "structure": {"cell": {"a": 6.197, "c": 12.416}, "sites": [["Cu", "4a", 0, 0, 0], ["In", "4b", 0, 0, 0.5], ["Te", "8d", 0.2157, 0.25, 0.125]], "relaxed_in": "r²SCAN+rVV10", "starting_structure": "a measured one from the Crystallography Open Database"}, "ground_state": {"method": "r²SCAN+rVV10", "program": "dft", "energy_above_hull_meV_per_atom": 0, "magnetic_order": "none"}, "notes_on_the_results": {"notes": ["As a check, another set that samples the zone more coarsely (3 special wavevectors, in supercells of up to 32 atoms) gives a mean coefficient of 8.6 × 10⁻⁶/K and a mean Grüneisen parameter of 0.99, both at 300 K. Along an axis the two sets' coefficients differ by up to 1.1 × 10⁻⁶/K. Both sets were chosen by the learned potentials PET-OMAD and PET-MAD, which give 8.6 and 8.5 × 10⁻⁶/K for the mean coefficient at 300 K, on structures that the potentials relaxed and DFT didn't.", "In the coarser set of wavevectors, the Grüneisen parameters of the groups of modes differ by up to 0.06, and their mean frequencies by up to 1%.", "Modes with a negative Grüneisen parameter cancel 17% of what the rest adds to the mean coefficient. In the coarser set that share is 20%.", "In DFT the crystal has no imaginary mode at the wavevectors that were calculated for these numbers, near the volume that zero-point motion gives it. It is stable throughout the zone in the learned potentials PET-OMAD, PET-MAD and PET-OMat, on structures that the potentials relaxed and DFT didn't.", "A separate calculation of its harmonic spectrum, by frozen waves, found no imaginary mode at its own wavevectors."]}, "run_times": {"this_property": ["The learned potential PET-OMAD, relaxation, and quasi-harmonic phonons in supercells (8-atom unit cell): 99 s on 4 vCPUs (AMD EPYC).", "The learned potential PET-MAD, relaxation, and quasi-harmonic phonons in supercells (8-atom unit cell): 2.5 min on 4 vCPUs (AMD EPYC).", "The learned potential PET-OMat, relaxation, and quasi-harmonic phonons in supercells (8-atom unit cell): 98 s on 4 vCPUs (AMD EPYC).", "r²SCAN+rVV10 single point, 12 runs (8 atoms, 245 k-points): 21 to 28 s each on 4 vCPUs (AMD EPYC), summing to 4.9 min.", "r²SCAN+rVV10 single point, 252 runs (32 atoms): from 53 s (60 k-points) to 2.5 min (72 k-points) on 16 vCPUs (AMD EPYC), summing to 6.4 h.", "Together these used 104 vCPU-hours."]}}